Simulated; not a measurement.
{"formula": "Pr5O4(TeO3)2Br3", "space_group": "C2/m", "property": "band gap", "method": {"name": "HSE06, without phonons or spin–orbit coupling, but for the values that name the coupling", "program": "our DFT code", "known_error": "In our tests on crystals other than halides to which it gave 4 to 6 eV, HSE06 missed 14 measured band gaps by 0.4 eV on average, nearly always too narrow, and 28 edges of absorption by as much, either way."}, "notes": ["HSE06's band edges were sought on its k-mesh, at points where the ground state's bands lie at or near their edges, and where its own levels pointed to a narrower gap. So a place that symmetry doesn't fix is usually taken from those bands, and is only rough.", "Real 4f levels can lie within the gap, and absorb light below it.", "Coordinates of k are in the reciprocal axes of the conventional cell.", "The remaining notes are on the crystal's structure and ground state.", "Pr is calculated as trivalent, with its 4f electrons held in the core, so their moment and levels are left out. Its PAW file is pslibrary's, regenerated with an added f projector that was set by agreement with VASP.", "Pr's filled 4f level can really lie above the anions' bands, and narrow the gap greatly. Pr₂O₃'s measured optical gap is 3.9 eV (quoted by Boust et al., arXiv:2110.00400), while in our test HSE06 gave 5.3 with Pr's 4f shell frozen.", "The ground state's values with spin–orbit coupling are our DFT code's without it, plus the changes that VASP finds in r²SCAN, since our DFT code can't add it with our PAW files that hold 4f electrons in the core."], "structure": {"cell": {"a": 12.98, "b": 5.72, "c": 10.474, "beta": 92.93}, "sites": [["Pr", "2a", 0, 0, 0], ["Pr", "4i", 0.2948, 0, 0.103], ["Pr", "4i", 0.3899, 0, 0.7721], ["Te", "4i", 0.0761, 0, 0.6831], ["Br", "2d", 0, 0.5, 0.5], ["Br", "4i", 0.1794, 0, 0.3638], ["O", "4i", 0.2125, 0, 0.7403], ["O", "8j", 0.0425, 0.2402, 0.7995], ["O", "8j", 0.1477, 0.2525, 0.0573]], "relaxed_in": "r²SCAN", "starting_structure": "a guess, made by putting other elements into another crystal's structure, and relaxing or resizing it with learned potentials"}, "values": {"band_gap_eV": 4.71, "gap_type": "direct", "valence_top_at": "near k = (0, 0.5, 0.5)", "conduction_bottom_at": "near k = (0, 0.5, 0.5)", "least_direct_gap_eV": 4.71, "band_gap_with_spin_orbit_eV": 4.67, "least_direct_gap_with_spin_orbit_eV": 4.67}, "ground_state": {"method": "r²SCAN", "program": "our DFT code", "energy_above_hull_meV_per_atom": 0, "band_gap_eV": 3.83, "band_gap_with_spin_orbit_eV": 3.79, "magnetic_order_without_4f_moments": "none"}, "notes_on_the_results": {"notes": ["The valence bands are as high at Γ, to within 0.01 eV.", "The gap with spin–orbit coupling is HSE06's, less the 0.04 eV that the coupling takes from the gap in VASP's r²SCAN on this structure. That is only an estimate. The least direct gap with it is estimated in the same way. The coupling can't be added in our DFT code, since our PAW files with 4f electrons in the core are only scalar-relativistic."]}, "run_times": {"this_property": ["Our DFT code, HSE06 single point with band energies (20 atoms, 24 k-points, bands at 5 k-points): 7.0 min on 16 vCPUs (Intel Xeon)."]}}